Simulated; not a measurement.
{"formula": "Mn", "space_group": "Im-3m", "property": "magnetic ordering temperature, exchange couplings and magnons", "method": {"name": "r²SCAN linear response, with a classical Monte Carlo", "program": "The DFT code and UppASD 6.0.2"}, "notes": ["These values belong to the calculated collinear order, which may well not be the real one, and another order would have others.", "The spins are turned slightly, with all the electrons free to relax, and the energy is mapped on E = −Σ J e·e over pairs of unit vectors, so a positive J favours parallel spins.", "The model leaves out anisotropy, which can hold a collinear order against a small gain.", "The Curie–Weiss temperature is much rougher than an ordering temperature, and can have the wrong sign where couplings compete.", "A coupling's neighbours are the number of such pairs that an atom of its first site has, on average.", "The remaining notes are on the crystal's structure and ground state.", "r²SCAN can give a metal moments that are too large, or that the real one lacks, and can choose the wrong order.", "r²SCAN's large moments on Mn made several metals' volumes over 5% too large in our tests."], "caution": "Some of these results are doubtful; see the notes after them.", "values": {"neel_temperature_K": null, "mean_field_temperature_K": null, "curie_weiss_temperature_K": -1760, "model_keeps_the_order": false, "magnon_bandwidth_meV": null, "mean_spins_with_what_they_induce_μB": {"Mn": 3.84}, "chief_couplings": [{"pair": "Mn–Mn", "distance_Å": 2.69, "neighbours": 8, "spins": "opposed", "J_meV": 11.6}, {"pair": "Mn–Mn", "distance_Å": 3.1, "neighbours": 6, "spins": "parallel", "J_meV": -38.0}, {"pair": "Mn–Mn", "distance_Å": 4.39, "neighbours": 12, "spins": "parallel", "J_meV": -4.2}, {"pair": "Mn–Mn", "distance_Å": 5.14, "neighbours": 24, "spins": "opposed", "J_meV": -9.2}, {"pair": "Mn–Mn", "distance_Å": 6.2, "neighbours": 6, "spins": "parallel", "J_meV": 7.4}, {"pair": "Mn–Mn", "distance_Å": 8.06, "neighbours": 24, "spins": "opposed", "J_meV": -2.8}, {"pair": "Mn–Mn", "distance_Å": 8.06, "neighbours": 8, "spins": "opposed", "J_meV": 0.5}, {"pair": "Mn–Mn", "distance_Å": 12.41, "neighbours": 6, "spins": "parallel", "J_meV": -6.8}]}, "structure": {"cell": {"a": 3.102}, "sites": [["Mn", "2a", 0, 0, 0]], "relaxed_in": "r²SCAN", "starting_structure": "a calculated one from the Alexandria database"}, "ground_state": {"method": "r²SCAN", "program": "dft", "energy_above_hull_meV_per_atom": 0, "magnetic_order": "antiferromagnetic"}, "notes_on_the_results": {"notes": ["In this calculation it is a metal.", "All of one atom's couplings add up to: Mn −62.8 meV. In such a sum each counts as positive where it favours this order. The model fades them out between 12 and 24 Å, and each sum is of the faded ones, though the chief couplings are given whole. Couplings that aren't listed change these sums markedly. In the model, parallel spins lie 196 meV per spin above this order, with the structure held.", "Cooled in UppASD, the model ends in a spiral or canted state, 130 meV per spin below this order. In that state the Mn–Mn pairs at 3.10 Å that are parallel in this order have a mean cosine of −0.71, and the Mn–Mn pairs at 5.14 Å that are opposed in this order have a mean cosine of −0.14.", "In a classical Monte Carlo (UppASD) the cooled state orders at 418 K, against 741 K in mean field. Since that state isn't the collinear order that was calculated, neither of its temperatures is given as a value. Couplings from small turns may not hold so far from the calculated order, so they suggest only that turning some spins would lower it.", "The response is on a k-mesh of 6,912 points, with a smearing of 0.1 eV.", "A metal's distant couplings converge slowly. In our test on 142 metals of up to 16 atoms, by the force theorem, a k-mesh 1.5 times as fine, with the couplings faded out by 36 Å, changed the mean-field temperature by a median 1%. It changed those stiffnesses and magnon speeds that we would give as values by a median 3%, and one in ten by over 14%, and it reversed the order's stability against small turns in 9 of the metals.", "The remaining notes are on the crystal's structure and ground state.", "The crystal's relaxation began in space group Fm-3m with 1 atom in the primitive cell, and didn't keep that symmetry."]}, "run_times": {"this_property": ["r²SCAN single point (2 atoms, 500 k-points, spin-polarised, light settings): 4 s on 4 vCPUs (AMD EPYC).", "r²SCAN single point with exchange couplings (2 atoms, 6,912 k-points, spin-polarised): 7.8 min on 4 vCPUs (Intel Xeon).", "UppASD, classical Heisenberg Monte Carlo temperature scan with the model's ground state (2 spins and 3,838 couplings per cell, supercells of some thousands of spins): 32 min on 4 vCPUs (AMD EPYC).", "Together these used 2.6 vCPU-hours."]}}